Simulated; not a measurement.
{"formula": "CsTi3Bi5", "space_group": "P6/mmm", "property": "relaxed structure and ground state", "method": {"name": "BLYP", "program": "dft", "in_general": "The crystal is relaxed with density functional theory in a plane-wave PAW code, using BLYP, a GGA functional, with spin. DFT starts from a learned potential's guess (PET-MAD or PET-OMat) where that lies near the starting structure, and from the starting structure too where the guess goes far. A few collinear magnetic orders are tried wherever a moment survives, and the relaxation keeps the starting symmetry unless such an order lowers it. All this is at 0 K, for perfectly ordered crystals, without zero-point energy, spin–orbit coupling, a Hubbard U or long-range dispersion forces."}, "values": {"volume_Å3_per_atom": 35.6, "density_g_per_cm3": 6.85, "formation_energy_eV_per_atom": -0.299, "band_gap_eV": 0.0, "magnetic_order": "none"}, "structure": {"cell": {"a": 5.914, "c": 10.576}, "sites": [["Cs", "1a", 0, 0, 0], ["Ti", "3g", 0.5, 0, 0.5], ["Bi", "1b", 0, 0, 0.5], ["Bi", "4h", "1/3", "2/3", 0.264]], "relaxed_in": "BLYP", "starting_structure": "a calculated one from the Open Quantum Materials Database", "before_relaxation": {"space_group": "P6/mmm", "cell": {"a": 5.799, "c": 9.372}, "sites": [["Cs", "1a", 0, 0, 0], ["Ti", "3g", 0.5, 0, 0.5], ["Bi", "1b", 0, 0, 0.5], ["Bi", "4h", "1/3", "2/3", 0.2387]]}}, "notes_on_the_results": {"notes": ["Relaxed CsTi₃Bi₅: space group P6/mmm, 9 atoms in the primitive cell, 35.60 Å³ per atom, 6.85 g/cm³", "Neighbours: Cs has 12 Bi at 4.41 Å [2 more Bi at 5.29 Å]. Ti has 4 Ti at 2.96 Å and 6 Bi (2 at 2.96 and 4 at 3.02 Å). Bi1 has 6 Ti at 2.96 Å. Bi2 has 3 Ti at 3.02 Å, 6 Bi (3 at 3.41 and 3 at 4.23 Å) and 3 Cs at 4.41 Å.", "Formation energy: −0.299 eV per atom, from bcc Cs (space group Im-3m), hcp Ti (space group P6_3/mmc) and rhombohedral Bi (space group R-3m).", "Magnetism: no moments. No lower state came from starting with parallel or opposed spins.", "Band gap (BLYP): none, so it is a metal. The density of states at the Fermi level, averaged over about 0.1 eV, is 0.62 per eV per atom."]}, "run_times": {"this_calculation": ["The learned potential PET-MAD, first guess at the structure, which DFT may not use (9 atoms): 19 s on 4 vCPUs (AMD EPYC).", "BLYP single point, 7 runs: from 14 s (9 atoms, 144 k-points, light settings) to 43 s (18 atoms, 72 k-points, spin-polarised, light settings) on 4 vCPUs (Intel Xeon), summing to 3.1 min.", "BLYP single point, 2 runs (18 atoms, 72 k-points, spin-polarised, light settings): 26 to 29 s each on 16 vCPUs (Intel Xeon).", "BLYP relaxation, 2 runs (9 atoms, 196 k-points): 38 s (3 steps) and 52 s (6 steps) on 4 vCPUs (Intel Xeon).", "BLYP relaxation (9 atoms, 405 k-points, 2 steps): 7 s on 16 vCPUs (Intel Xeon).", "BLYP single point with band energies (9 atoms, 196 k-points, bands at 88 k-points): 43 s on 4 vCPUs (Intel Xeon).", "Together these used 39 vCPU-minutes."]}}